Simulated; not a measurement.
{"formula": "Sc2O3", "space_group": "Ia-3", "property": "Seebeck coefficient against doping and temperature", "of": {"carriers": "holes"}, "method": {"name": "Boltzmann equation at a constant relaxation time, on r²SCAN's bands with spin–orbit coupling", "program": "Our DFT code and BoltzTraP2 26.3.1", "known_error": "In our only tests with gaps over 1 eV in r²SCAN, on three oxides and TiCoSb, whose gaps reach 2.2 eV, it fell short of all 14 measured coefficients, typically by a third."}, "notes": ["BoltzTraP2 interpolated the bands from 46 k-points that symmetry leaves distinct, and misses further points near the edges by about 3 meV.", "Each mass is that of one parabolic band with as many holes and the same conductivity or Seebeck coefficient.", "While one sign of carrier conducts, the coefficient depends on how the relaxation time changes with energy, and not on its length. The second set of values has scattering in proportion to the density of states, which in doped crystals missed measurements by more, nearly always falling short, and sometimes had the wrong sign.", "Doping only moves the Fermi level in the static crystal's bands, which is crude at 10²¹ per cm³. Phonon drag and polarons are left out, and whether the crystal can be so doped or so heated isn't calculated.", "The remaining notes are on the crystal's structure and ground state.", "The gap in r²SCAN is typically 20 to 30% too narrow, by our tests."], "caution": "Some of these results are doubtful; see the notes after them.", "values": {"net_doping_per_cm3": [1e+18, 1e+19, 1e+20, 1e+21], "seebeck_coefficient_microvolt_per_K": {"300 K": [759, 561, 363, 168], "600 K": [803, 604, 406, 204], "900 K": [825, 626, 428, 227]}, "seebeck_coefficient_with_scattering_by_density_of_states_microvolt_per_K": {"300 K": [732, 534, 338, 163], "600 K": [800, 602, 403, 205], "900 K": [820, 622, 423, 222]}, "conductivity_over_relaxation_time_1e18_per_ohm_m_s": {"300 K": [0.0075, 0.075, 0.74, 7.0], "600 K": [0.0061, 0.061, 0.61, 5.8], "900 K": [0.005, 0.05, 0.5, 4.8]}, "fermi_level_below_the_valence_band_top_eV": {"300 K": [-0.17, -0.11, -0.05, 0.02], "600 K": [-0.39, -0.27, -0.15, -0.02], "900 K": [-0.62, -0.44, -0.26, -0.07]}, "conductivity_mass_in_electron_masses": {"300 K": [3.8, 3.8, 3.8, 4.0], "600 K": [4.6, 4.6, 4.6, 4.8], "900 K": [5.6, 5.6, 5.6, 5.9]}, "seebeck_mass_in_electron_masses": {"300 K": [7.8, 7.8, 7.8, 7.2], "600 K": [5.5, 5.5, 5.4, 5.0], "900 K": [4.3, 4.3, 4.3, 4.0]}, "highest_power_factor_over_relaxation_time_1e10_W_per_m_K2_s": {"300 K": 20, "600 K": 24, "900 K": 25}, "doping_at_that_power_factor_per_cm3": {"300 K": 9e+20, "600 K": 1e+21, "900 K": 1e+21}, "seebeck_coefficient_at_that_power_factor_microvolt_per_K": {"300 K": 175, "600 K": 204, "900 K": 227}, "gap_of_these_bands_eV": 4.43}, "structure": {"cell": {"a": 9.836}, "sites": [["Sc", "8a", 0, 0, 0], ["Sc", "24d", 0.2859, 0, 0.25], ["O", "48e", 0.0955, 0.1415, 0.6311]], "relaxed_in": "r²SCAN", "starting_structure": "a measured one from the Crystallography Open Database"}, "ground_state": {"method": "r²SCAN", "program": "our DFT code", "energy_above_hull_meV_per_atom": 0, "magnetic_order": "none"}, "notes_on_the_results": {"notes": ["The bands have a gap of 4.43 eV, against a gap of 4.44 eV without spin–orbit coupling.", "Within 0.3 eV of their top, the valence bands have maxima at Γ (one valley, shared by 2 bands), at Γ (one valley, 0.03 eV lower), at H (one valley, 0.26 eV lower) and at H (one valley, shared by 2 bands, 0.28 eV lower). Valleys with a barrier of under 15 meV between them count as one.", "The highest power factor is sought among the dopings of 10¹⁷ to 10²¹ per cm³ that give the coefficient the carriers' own sign, and leave the Fermi level within 0.5 eV of the gap. At 600 and 900 K it is still rising at one of those limits.", "The remaining notes are on the crystal's structure and ground state.", "Only estimates put some other structures of this formula higher, so one may still be lower. They rest partly on a stored DFT result in ABINIT's r²SCAN, shifted by a fit to the scale of our DFT code's r²SCAN, and partly on a structure that a learned potential relaxed, and DFT didn't."]}, "run_times": {"this_property": ["Our DFT code, r²SCAN+SOC single point with band energies, 3 runs (40 atoms, 3×3×3 k-mesh): from 1.8 min (bands at 11 k-points) to 20 min (bands at 52 k-points) on 16 vCPUs, summing to 27 min.", "BoltzTraP2, band interpolation and Boltzmann transport (40 atoms, 40 bands, 46 irreducible k-points): 9 s on 4 vCPUs (Intel Xeon).", "BoltzTraP2, band interpolation and search for valleys (40 atoms, 40 bands, 46 irreducible k-points): 2 s on 4 vCPUs (Intel Xeon).", "Together these used 7.1 vCPU-hours."]}}